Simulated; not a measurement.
{"formula": "Ni2Rh3", "space_group": "C2/m", "property": "electric field gradients and quadrupole couplings", "method": {"name": "r²SCAN", "program": "our DFT code", "known_error": "In our tests on 74 crystals, none a known magnet or with a U, 83 quadrupole couplings lay typically 10% from the measured ones, but small ones can be far off, and in four salts with nearly degenerate d orbitals Fe's Mössbauer splittings were mostly 1.6 to 3 times too large."}, "notes": ["The gradients are for atoms at rest. Vzz is the tensor's principal value of largest size. A coupling is the size of eQVzz/h, for the isotope's tabulated quadrupole moment Q (Stone, IAEA, INDC(NDS)-0833, 2021). A site's number counts its element's sites in the structure's order.", "The gradient at Ni is less sure than the known error says. In our repeats of gradients over 0.3 × 10²¹ V/m² that passed our other checks, our DFT code's and VASP's sizes differed by over a quarter at 17 of 48 sites of Ni and 12 of 44 of Ir, against 4% of all others.", "The gradients are those of the magnetic state, whose order, uneven filling of the orbitals or slight distortion can give a site a gradient or an asymmetry that the structure's symmetry forbids. Where it makes a site's atoms differ, the largest is given. An NQR line leaves out the hyperfine field of that order, which would split it.", "The remaining notes are on the crystal's structure and ground state.", "r²SCAN can give a metal moments that are too large, or that the real one lacks, and can choose the wrong order."], "caution": "Some of these results are doubtful; see the notes after them.", "structure": {"cell": {"a": 8.262, "b": 3.682, "c": 5.863, "beta": 134.69}, "sites": [["Ni", "4i", 0.3955, 0, 0.1952], ["Rh", "2a", 0, 0, 0], ["Rh", "4i", 0.1964, 0, 0.599]], "relaxed_in": "r²SCAN", "starting_structure": "a calculated one from the Alexandria database"}, "values": {"sites": {"Ni": {"Vzz_1e21_V_per_m2": 0.72, "asymmetry": 0.84, "Vzz_axis": "at 46° to its shortest bond (to Ni)", "isotope": "61Ni", "quadrupole_coupling_size_MHz": 2.81, "highest_NQR_line_MHz": 1.56}, "Rh1": {"Vzz_1e21_V_per_m2": -1.29, "asymmetry": 0.26}, "Rh2": {"Vzz_1e21_V_per_m2": -0.48, "asymmetry": 0.9}}}, "ground_state": {"method": "r²SCAN", "program": "our DFT code", "energy_above_hull_meV_per_atom": 33, "magnetic_order": "ferromagnetic"}, "notes_on_the_results": {"notes": ["By Löwdin's projections, Ni's d orbitals hold 8.71 electrons, and dxy + dx²−y² − (dxz + dyz)/2 − dz² is 0.00, with z along the axis of Vzz. These counts move charge from anions to cations, so they compare only between sites with like neighbours, and to about 0.03 electron. A positive imbalance makes Vzz more positive, but uneven p orbitals, which aren't counted, often outweigh it.", "At Rh1 and Rh2, a coarser mesh of k-points may change the gradient by up to a quarter, or by 0.04 × 10²¹ V/m² where it is small.", "Where the asymmetry is near 1, Vzz's sign and axis say little."]}, "run_times": {"this_property": ["Our DFT code, r²SCAN single point with electric field gradients, 2 runs (5 atoms, spin-polarised): 95 s (2,916 k-points) and 3.4 min (6,000 k-points) on 16 vCPUs (Intel Xeon).", "Our DFT code, r²SCAN single point (5 atoms, 1,296 k-points, spin-polarised): 75 s on 16 vCPUs (Intel Xeon).", "Together these used 99 vCPU-minutes."]}}